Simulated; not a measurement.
{"what": "One Xe atom of 14.3 eV hits bare Pt(111), at 45° from the normal, as an ion from a plasma would", "aimed_at": "point 13 of an evenly scattered sequence, travelling at 53° from the x axis", "series": "Other records change one of the energy, the projectile, the angle, the aim and the surface.", "method": "Born–Oppenheimer dynamics on r²SCAN forces from plane-wave PAW DFT in VASP, at a cutoff of 400 eV, with the PAW files Pt and Xe_GW, the Γ point, Gaussian smearing of 0.2 eV and no dipole correction. Our script moved the atoms by velocity Verlet, with a varying time step. The slab was relaxed in r²SCAN, to forces of 0.02 eV/Å, and starts at rest, with no thermal or zero-point motion. The Xe arrives as a neutral atom with 14.3 eV far from the surface, and stands for an ion that has been neutralised on its way in. The atoms at the slab's back are on weak springs, with friction and a mass of at least 16 daltons, so that they take up the shock as a deep solid would. Atoms over 5.5 Å to the side of the first contact have a weaker friction, which takes up what would have spread sideways, unless the projectile has touched them or they're off their sites. Spin-polarised states are tried as atoms come loose, but only for H and for those with two or more unpaired electrons when free, and not always for fast ones, which can be taken out from 1 Å beyond a bond's length. If a trial's state is lower, and the atom or group that gains the moment is loose, that gets the difference back as motion, having been pulled back by too high a state. Otherwise the difference is lost. Whatever comes clear of the slab is taken out of the cell, and its energy is corrected for the rest of its way by calculating it and the slab apart. The run ends 60 fs after the last atom had 1 eV or was on its way out, or at a limit of time or steps. It goes on for up to 510 fs after the hardest collision while a halogen, or a projectile heavier than He, is driven in and most of the energy is potential, since it may then rebound. If a bond has changed, an atom other than H is over 2 Å from its place, or the slab has gained or lost an atom, it's then relaxed with its back held, which is a sudden quench.", "surface": "The slab was cut from the bulk crystal, with 5 atomic layers. The lowest 2 are held at the bulk's places. For this impact it was repeated sideways, to 2.33 times the area. The cell is Pt₁₄₀, over 187 Å², and 9.0 Å thick. Here only 28 atoms count as its back, and the rest are free.", "known_errors": "This is one trajectory, and no yield or mean. The first collision changes smoothly with the aim and the energy, but what leaves and what damage stays can change wholly with a shift of a few tenths of an Å, as a real surface's vibrations would bring. The surface is undamaged, where one under a plasma is soon disordered. The electrons stay in their ground state, so an ion's neutralisation energy and any heating of the electrons are left out. The usual cells' sizes and frictions were tested with the learned potential NEP89 and a ZBL repulsion, on 780 impacts of Ar at 25 to 75 eV on 13 surfaces, against cells of about 800 to 1,500 atoms, which for the amorphous ones were wider but no deeper. The projectile's fate was the same in 97%, and the energy that it kept differed by a mean 0.4% of the impact's. Where either cell lost an atom off its top, both lost as many in about 70%. The counts of broken bonds differed by 28% of their mean. In r²SCAN this method passed our check against measured scattering and trapping of noble gases on Pt and W, which doesn't test damage or sputtering. For Xe of 4 to 14 eV on Pt(111), the 89 of 96 trajectories that left at the measured angles lost a mean 47% of their energy, against 53% measured at 800 K (Rettner, Barker and Bethune, Phys. Rev. Lett. 67, 2183 (1991), read off a later replot). Their mean error was 11% of the loss, and 34% of its larger changes, of which 94% had the right sign. That met the mark that we had set beforehand. Of He atoms of 8, 15 and 25 eV on W(100), in a narrower cell of 64 atoms with the c(2×2) reconstruction, 0 of 32, 4 of 32, 9 of 32 weren't reflected, which a thin slab and a short run overstate, against 1%, 6%, 20% measured (van Gorkum and Kornelsen, Radiat. Eff. 52, 25 (1980)). That met the mark that we had set beforehand.", "depths": "Depths count down from the host's top, which is the highest atom of its own elements in the slab at rest, outside any loose molecule, and are negative above that. Bonds are judged by distance.", "first_atoms_near_the_line_of_flight_in_r²SCAN": [{"atom": "Pt", "depth_Å": 0.0, "off_the_line_by_Å": 0.94, "bonded_to": "9 Pt", "its_shortest_bond_Å": 2.77, "Bader_charge_e": -0.05}, {"atom": "Pt", "depth_Å": 0.0, "off_the_line_by_Å": 1.9, "bonded_to": "9 Pt", "its_shortest_bond_Å": 2.77, "Bader_charge_e": -0.05}, {"atom": "Pt", "depth_Å": 0.0, "off_the_line_by_Å": 1.54, "bonded_to": "9 Pt", "its_shortest_bond_Å": 2.77, "Bader_charge_e": -0.05}, {"atom": "Pt", "depth_Å": 2.33, "off_the_line_by_Å": 1.54, "bonded_to": "12 Pt", "its_shortest_bond_Å": 2.77, "Bader_charge_e": 0.04}], "outcome_in_r²SCAN": "The Xe is reflected, and keeps 7.52 eV (52.6% of its energy). Nothing else leaves within 338 fs. No bond is left broken or new.", "the_trajectory_in_r²SCAN": {"fs": 338, "steps": 90, "the_projectile's_greatest_depth_Å": -1.58, "its_closest_approaches_Å": {"Pt": 2.06}, "what_came_clear": [{"what": "Xe", "through": "the top", "clear_after_fs": 279, "kinetic_energy_far_away_eV": 7.52, "degrees_from_the_normal": 55, "turned_by_degrees": 82, "cost_of_the_rest_of_its_way_when_taken_out_eV": 0.03}], "greatest_kinetic_energy_of_one_of_the_slab's_atoms_eV": {"Pt": {"in_the_trajectory": 3.36, "from_a_head-on_collision_of_two_free_atoms": 13.75}}, "where_the_energy_is_at_the_end_eV": {"the_motion_of_all_that_left": 7.52, "the_motion_of_all_that_stayed": 2.45, "potential_energy": 1.64, "taken_up_by_friction": 2.65, "lost_by_the_total's_error": 0.03}, "some_steps": {"columns": ["fs", "the projectile's depth, Å", "its kinetic energy, eV", "its nearest atom, Å", "the slab's kinetic energy, eV", "the potential energy, eV"], "rows": [[1.3, -4.23, 14.37, "Pt 4.44", 0.0, -0.07], [16.5, -3.73, 14.4, "Pt 3.83", 0.0, -0.11], [30.6, -3.27, 14.43, "Pt 3.30", 0.0, -0.13], [44.7, -2.81, 14.32, "Pt 2.81", 0.0, -0.02], [59.0, -2.35, 13.52, "Pt 2.42", 0.01, 0.76], [74.0, -1.94, 11.53, "Pt 2.23", 0.24, 2.53], [90.4, -1.65, 9.26, "Pt 2.17", 1.1, 3.92], [101.5, -1.58, 6.7, "Pt 2.06", 2.5, 5.11], [130.6, -1.87, 7.13, "Pt 2.68", 3.61, 3.53], [170.1, -2.58, 7.6, "Pt 2.88", 3.42, 3.1], [228.3, -3.73, 7.63, "Pt 3.89", 1.87, 3.52], [267.2, -4.49, 7.57, "Pt 4.64", 1.84, 3.13], [307.9, null, null, null, 2.24, 2.26]]}}, "the_hardest_collision": {"about": "The step with the greatest force on the projectile, before anything had left. Its potential energy counts from the slab at rest and the projectile far away, and is a single point in each method on r²SCAN's structures. ", "fs": 101.5, "depth_Å": -1.58, "nearest_atom": "Pt", "distance_Å": 2.06, "r²SCAN_force_eV_per_Å": 17.3, "the_projectile's_kinetic_energy_eV": 6.7, "potential_energy_eV": {"r²SCAN": 5.11, "r²SCAN+rVV10": 4.75, "PBEsol": 4.35, "RPBE": 6.17}, "the_methods'_spread": "1.82 eV, which is 13% of the impact's energy"}, "starting_structure": {"about": "36 atoms at and beneath the first contact, relaxed in r²SCAN. All places are in Cartesian Å, with x and y from the aim, and z from the host's top. The line of flight crosses x = y = 0 at z = 2.00.", "cell": [[14.422, 2.776, 0.0], [-9.615, 11.102, 0.0], [0.0, 0.0, 23.0]], "atoms": ["Pt -0.67 -0.59 0.00", "Pt 1.74 -1.98 0.00", "Pt -3.07 0.80 0.00", "Pt -0.66 2.18 0.00", "Pt -3.07 -4.75 0.00", "Pt 1.74 -4.75 0.00", "Pt -3.07 3.57 0.00", "Pt -5.47 -3.37 0.00", "Pt 4.14 -3.37 0.00", "Pt 4.14 2.19 0.00", "Pt -0.66 -3.37 0.00", "Pt -3.07 -1.98 0.00", "Pt 1.74 0.80 0.00", "Pt -5.47 -0.59 0.00", "Pt 4.14 -0.59 0.00", "Pt 1.74 3.57 0.00", "Pt -0.66 -6.14 0.00", "Pt -5.47 2.18 0.00", "Pt -1.46 -1.98 -2.33", "Pt 0.94 -0.59 -2.33", "Pt -1.46 0.80 -2.33", "Pt 0.94 -3.36 -2.33", "Pt -3.87 -0.59 -2.33", "Pt 0.94 2.19 -2.33", "Pt -1.46 -4.75 -2.33", "Pt -3.87 -3.36 -2.33", "Pt 3.34 -1.98 -2.33", "Pt 3.34 0.80 -2.33", "Pt -3.87 2.19 -2.33", "Pt -1.47 3.58 -2.33", "Pt 0.14 -1.97 -4.62", "Pt -2.27 -0.58 -4.62", "Pt 0.14 0.80 -4.62", "Pt -2.27 -3.36 -4.62", "Pt 2.54 -0.59 -4.62", "Pt -2.26 2.19 -4.62"]}, "run_times": ["r²SCAN relaxation in VASP (140 atoms): 4,048 s on 32 vCPUs (AMD EPYC).", "single points of a free atom or molecule in VASP, in several spin states (r²SCAN) (1 atoms): 139 s on 16 vCPUs (AMD EPYC).", "a leg of a r²SCAN trajectory in VASP, 2 runs (141 atoms): 1,949 to 12,269 s each on 32 vCPUs (AMD EPYC).", "single points in VASP (r²SCAN, r²SCAN+rVV10, PBEsol, RPBE), 2 runs (140 to 141 atoms): 1,139 to 1,762 s each on 32 vCPUs (Intel Xeon).", "single points of a free atom or molecule in VASP, in several spin states (r²SCAN, r²SCAN+rVV10, PBEsol, RPBE) (1 atoms): 111 s on 16 vCPUs (AMD EPYC).", "r²SCAN single point in VASP, with Bader's charges by critic2 (140 atoms): 1,088 s on 32 vCPUs (Intel Xeon)."]}